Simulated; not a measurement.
{"formula": "ScRhIrZn", "space_group": "Pmmm", "property": "optical response and colour of a metal", "method": {"name": "r²SCAN", "program": "dft", "known_error": "In our tests on 21 metals, its reflectance near 633 nm missed the measured one by 4 percentage points in the median, but by 19 to 28 in copper, TiN and AuAl₂, and in an earlier test by 38 in VN."}, "notes": ["The spectrum is that of independent particles, without local fields or spin–orbit coupling. The free electrons' damping isn't calculated, but taken as 0.1 eV. The transitions between bands are smeared by 0.1 eV, and their lifetimes, which would smooth peaks and dips, are left out.", "A reflectance is a flat surface's at normal incidence, and the colour is that of its mirror reflection in daylight. They and ε are means over polarisations. The film is free-standing and has that mean ε, and the sunlight is AM1.5G. The sphere is far smaller than the wavelength, and a value for a range is a mean over photon energy. The dip is the lowest clear local minimum from 390 to 750 nm, and its place is only rough.", "The lowest plasmon is taken as the first energy at which ε₁ rises through zero with an ε₂ under 2, or under 5 if that zero is sharp. The strongest peak of energy loss can lie far higher. Over 8 eV ε₁ often grazes zero, so the plasmon can be many eV wide, and another zero could have counted. Its energy hasn't been tested against measurement."], "values": {"unscreened_plasma_energy_of_free_electrons_eV": 5.48, "least_unscreened_plasma_energy_over_polarisations_eV": 5.1, "polarisation_of_plasmon_and_onset": "along b", "lowest_plasmon_eV": 13.08, "interband_onset_eV": null, "reflectance_percent": {"450 nm": 51, "550 nm": 51, "633 nm": 49, "650 nm": 49}, "permittivity_at_633_nm": {"ε1": 4.7, "ε2": 19}, "dip_in_reflectance": {"wavelength_nm": 680, "reflectance_percent": 49}, "interband_ε2": {"0.5 eV": 53, "0.75 eV": 22, "1 eV": 18, "1.25 eV": 15, "1.5 eV": 16, "2 eV": 19, "3 eV": 15, "5 eV": 13}, "colour_CIELAB": {"L*": 77, "a*": -2, "b*": 0, "C*": 2}, "sunlight_absorbed_by_an_opaque_piece_percent": 44, "daylight_through_a_10_nm_film_percent": 23, "width_of_hyperbolic_range_eV": 0.0, "absorption_of_a_small_sphere_in_water_um2_per_um3": {"400 to 700 nm": 14, "700 to 1350 nm": 7.2}, "mean_interband_ε2_from_800_to_2500_nm": 22}, "structure": {"cell": {"a": 3.216, "b": 4.251, "c": 4.331}, "sites": [["Sc", "1a", 0, 0, 0], ["Rh", "1f", 0.5, 0.5, 0], ["Ir", "1d", 0.5, 0, 0.5], ["Zn", "1g", 0, 0.5, 0.5]], "relaxed_in": "r²SCAN", "starting_structure": "a calculated one from the Alexandria database"}, "ground_state": {"method": "r²SCAN", "program": "dft", "energy_above_hull_meV_per_atom": 31, "magnetic_order": "none"}, "notes_on_the_results": {"notes": ["The free electrons' plasma energy is 5.48 eV (5.1 along a, 5.9 along b and 5.4 along c). The plasmon is given for light polarised along b, where the crystal conducts best. That polarisation's ε₁ first rises through zero at 1.30 eV, but with an ε₂ of 15 that is too damped to count as a plasmon. The lowest zero that is sharp, or has little loss, is the plasmon at 13.08 eV.", "Up to 8 eV, the mean ε₂ of the transitions between bands has local peaks of 19 at 2.2 eV and 14 at 4.2 eV. For light polarised along b, the ε₂ of the transitions between bands is already over 1 at 0.3 eV, the lowest energy that is looked at, so no onset is given. A clear window, in which it stays under 1 just above the plasmon, is looked for only where the plasmon lies under 5 eV.", "At 633 nm, by axis, ε is 8.1 + 13i along a, 2.6 + 22i along b and 3.3 + 22i along c. Depending on the polarisation, it reflects 40% along a, 53% along b and 53% along c, a contrast of 13 points.", "The absorption of a small sphere of it in water has no strong, clear peak between 0.5 and 5 eV, but rises to 41 μm² per μm³ by 5 eV. The sphere's plasmon needs ε₁ near −3.5 and a small ε₂.", "From 2.29 eV to 3.47 eV, ε₁ is negative for one polarisation and positive for another, and that is the widest of several such stretches. But to count as hyperbolic it has to be larger in size than ε₂ in both, and no such range is 0.05 eV wide. Within that stretch it comes nearest at 2.64 eV, where ε is 5.8 + 21i along a, 0.28 + 15i along b and −4.5 + 16i along c."]}, "run_times": {"this_property": ["r²SCAN single point with independent-particle optics (4 atoms, 980 k-points, 490-point k-mesh for the optics, 63 bands, k·p interpolation between the k-points): 44 s on 4 vCPUs (AMD EPYC)."]}}